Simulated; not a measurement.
{"formula": "KCdGeP2", "space_group": "P-1", "property": "refractive index and optical absorption", "method": {"name": "r²SCAN+rVV10 by independent particles, moved to HSE06's gap, without excitons, local fields, phonons or spin–orbit coupling", "program": "dft", "known_error": "In our tests on 54 crystals with direct gaps over 1.2 eV, it missed the refractive index measured below the gap by 3% on average, while Abbe numbers were about a quarter too high, and absorption near the edge was often only half the measured."}, "notes": ["The onsets share the error of HSE06's gap. In our tests on 150 semiconductors to which it gave 1 to 4 eV, HSE06 missed the measured gap by 0.3 eV on average, and was up to about 1 eV too narrow in ionic ones.", "The remaining notes are on the crystal's structure and ground state.", "The gap in r²SCAN+rVV10 is typically 20 to 30% too narrow, by our tests."], "caution": "Some of these results are doubtful; see the notes after them.", "values": {"refractive_index_at_long_wavelengths": 2.89, "electronic_permittivity": 8.38, "refractive_index_at_589_nm": 3.38, "refractive_index_at_589_nm_by_polarisation": {"nearly perpendicular to the bc plane": 3.07, "at 16° from c": 3.48, "at 4° from b": 3.57}, "birefringence_at_long_wavelengths": 0.294, "birefringence_at_589_nm": 0.502, "abbe_number": null, "onset_of_direct_absorption_at_1_per_μm_eV": 2.0, "onset_above_band_gap_eV": 0.4, "onset_of_direct_absorption_at_10_per_μm_eV": 2.46, "direct_absorption_at_589_nm_per_μm": 1.0, "efficiency_of_an_ideal_solar_cell_0.5_μm_thick_by_direct_absorption_percent": 18.2}, "structure": {"cell": {"a": 7.841, "b": 8.247, "c": 8.462, "alpha": 70.23, "beta": 75.37, "gamma": 73.73}, "sites": [["K", "2i", 0.0426, 0.2372, 0.181], ["K", "2i", 0.0545, 0.196, 0.6963], ["Cd", "2i", 0.4678, 0.8215, 0.6665], ["Cd", "2i", 0.4924, 0.9006, 0.1896], ["Ge", "2i", 0.338, 0.55, 0.5272], ["Ge", "2i", 0.4542, 0.5878, 0.1005], ["P", "2i", 0.258, 0.4455, 0.3338], ["P", "2i", 0.258, 0.8607, 0.4642], ["P", "2i", 0.2789, 0.4041, 0.8183], ["P", "2i", 0.3008, 0.8696, 0.9633]], "relaxed_in": "r²SCAN+rVV10", "starting_structure": "a guess, made by putting other elements into another crystal's structure, and relaxing or resizing it with learned potentials"}, "ground_state": {"method": "r²SCAN+rVV10", "program": "dft", "energy_above_hull_meV_per_atom": 0, "magnetic_order": "none"}, "notes_on_the_results": {"notes": ["Every transition is moved up by 0.38 eV, which makes the least direct gap 1.78 eV, as in HSE06. The band gap in HSE06 is 1.61 eV, and without phonons nothing is absorbed between the two.", "The transition across r²SCAN+rVV10's least direct gap, at Γ, is weak: its Kane energy 2|p|²/m is 0.48 eV, as a mean over polarisations. The first transition at that point whose mean Kane energy is 1 eV or more lies 0.69 eV higher.", "Some polarisation reaches 1 per μm at 1.82 eV, and at 2.24 eV all of them do, a spread of 0.42 eV. The first polarisation lies at 10° from c and the last at 42° from a, 60° apart. In between, the strongest absorption falls back to 1.9 per μm, at 2.15 eV.", "Up to 9 eV, the mean ε₂, smoothed by 0.1 eV, has a peak of 13 at 4.4 eV.", "Light of 589 nm lies above the direct gap, so the index there is the real part of a complex one, which we haven't tested and which can change fast with the wavelength. The mean index rises by 0.3356 from 656 to 486 nm, for an Abbe number of 7.1, which doesn't count, since the crystal absorbs at or near those wavelengths.", "Sunlight (AM1.5G) offers 25.3 mA/cm² above the band gap of 1.61 eV, of which a film 500 nm thick on a mirror, with no reflection at its front, absorbs 15.3 by direct transitions. With only the radiative loss of a perfect absorber with that gap, a film's efficiency would be 18.2%."]}, "run_times": {"this_property": ["HSE06 single point with band energies (20 atoms, 36 k-points, bands at 7 k-points): 34 s on 32 vCPUs (Intel Xeon).", "r²SCAN+rVV10 single point with independent-particle optics (20 atoms, 36 k-points, 195 bands, k·p interpolation between the k-points): 52 s on 16 vCPUs (Intel Xeon).", "r²SCAN+rVV10 single point with independent-particle optics (20 atoms, 36 k-points, 1 k-point for the optics, 30 empty bands): 36 s on 16 vCPUs (Intel Xeon).", "Together these used 42 vCPU-minutes."]}}